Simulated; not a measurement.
{"formula": "Pb6Se5", "space_group": "C2/m", "property": "lattice thermal conductivity", "of": {"temperature_K": 300}, "method": {"name": "harmonic phonons by finite displacements in r²SCAN+rVV10", "program": "Our DFT code for the forces and phonopy 4.13 for the interpolation, with our own scripts for the force constants and sums", "known_error": "In our tests of r²SCAN, 11 of 136 crystals with a measured structure had an imaginary mode, and in 7 crystals whose lowest mode was at 20i to 73i cm⁻¹, VASP's lay within 9 cm⁻¹ of it."}, "notes": ["The electrons are smeared by 0.15 eV, which weakens any anomaly that comes from the Fermi surface.", "In a metal an imaginary mode can depend on the functional: in our test on a compound without moments, one of about 70i cm⁻¹ in r²SCAN was a real 75 in PBEsol.", "The k-points can move a metal's low modes far: in our tests a denser mesh raised one by half in one metal, and made a large imaginary one real in another.", "Wavevectors q are in the reciprocal axes of the conventional cell. After ≡ comes the shortest equivalent one.", "The vibrations are calculated without spin–orbit coupling, which can shift them with such heavy atoms."], "values": {"conductivity_W_per_m_K": null}, "structure": {"cell": {"a": 7.348, "b": 12.75, "c": 7.431, "beta": 109.3}, "sites": [["Pb", "4i", 0.2624, 0, 0.7514], ["Pb", "8j", 0.2341, 0.3424, 0.736], ["Se", "2a", 0, 0, 0], ["Se", "4g", 0, 0.3239, 0], ["Se", "4h", 0, 0.1653, 0.5]], "relaxed_in": "r²SCAN+rVV10", "starting_structure": "a calculated one from the Alexandria database"}, "ground_state": {"method": "r²SCAN+rVV10", "program": "our DFT code", "energy_above_hull_meV_per_atom": 110, "magnetic_order": "none"}, "notes_on_the_results": {"notes": ["No conductivity was calculated, since the Boltzmann equation needs every phonon to be real.", "There are imaginary modes at 2 of the 6 wavevectors that were calculated. The lowest calculated mode is 17i cm⁻¹ at the zone-boundary point q = (1, 0, 0) ≡ (0, 1, 0). It has 91% of its kinetic energy on Pb. So the crystal, as calculated, would probably distort at 0 K, unless zero-point motion prevents it. Heat can make such a structure stable, which harmonic phonons can't show. The interpolation between the waves goes down to 30i cm⁻¹, which may be its own error.", "The remaining notes are on the crystal's structure and ground state.", "Spin–orbit coupling takes the ground state's density of states at the Fermi level from 0.08 to 0.15 per eV per atom."]}, "run_times": {"this_property": ["Our DFT code, r²SCAN+rVV10 single point, 142 runs: from 20 s (11 atoms, 192 k-points) to 3.7 min (22 atoms, 252 k-points) on 16 vCPUs, summing to 2.9 h.", "phonopy, phonon spectrum and thermal properties from given force constants (11 atoms): 2 s on 4 vCPUs (AMD EPYC).", "phonopy, phonon density of states from given force constants (11 atoms): 2 s on 4 vCPUs (AMD EPYC).", "Together these used 46 vCPU-hours."]}}